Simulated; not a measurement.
{"series": "Fe through sheets with O in place of one chalcogen of the upper face", "what_changes": "the sheet", "about": "These values are gathered from the members' own records, and the series may have further members that aren't given here. A pair of members is compared in the methods that have both. The methods disagree on it if two put it in opposite orders, each by more than any stated margin, and it's otherwise too close to tell if one is within that margin. Signs are counted likewise. A percentage is null where the mean size is within the margin. Agreement between methods doesn't show that they're right.", "quantities": [{"quantity": "the barrier for one neutral atom to pass through, from where it lands on the upper face (0 where it falls into the opening; a low one can hide a deep trap, as it leaves out the energy to get away), in eV", "methods_and_checks": ["Plane-wave PAW DFT in our DFT code, on a neutral, free-standing sheet. r²SCAN+rVV10 (in TaS₂ and NbS₂, rev-vdW-DF2) relaxed the minima and paths, which the learned potential PET-MAD-S 1.6 proposed, and the other functionals are single points at its structures. The barriers are unchecked, as we found no measured one for a metal's passage through a known opening. Against related measurements, mostly on supported sheets or bulk crystals, r²SCAN+rVV10 missed two of our marks. Taking a top under the free atom's energy plus 0.3 eV as passable, it gave 4 of 5 reported outcomes (3 of them inferred with DFT's help), but not the only one that was blocked, Au at bilayer silica. For K on graphene it gave a binding 46% (0.46 eV) stronger, and a height just over 7% lower, than those on graphite, against marks of 25% and 7%. It met our marks on 6 bond lengths in graphene's holes (1.2% off on average; 4 are EXAFS fits of N-doped carbon powders) and on adatoms' sites and magnetism (5 of 6 right, but not Co's site). The search can miss a lower path or minimum. A second one, with other random starts and twice the effort, moved 5 of 58 random cases' barriers by over 0.1 eV: one down by 0.4 eV (53%), and four up by 8 to 14%. Another learned potential led DFT to a barrier over 0.1 eV lower in 2 of 27 (by 4 to 5%), and to such a deeper minimum in 1 of 28 (by 7% of its binding). Cells about twice as large moved 10 barriers by 0.05 eV on average (1.5% of their mean, but 45% of the smallest), and their binding energies by up to 7%, though the cases that depend most on the k-mesh weren't among them. In 4 cases VASP, on the same structures, differed by up to 0.02 eV in the barrier (at most 8%) and up to 0.13 eV in the binding energy (29% of that one)."], "members": [{"member": "monolayer 1H-MoSe₂", "note": "In r²SCAN+rVV10 the cell's moment is 4 μB at the upper landing and 2 at the top, so the barrier assumes that the spin changes freely on the way.", "r²SCAN+rVV10": 1.28, "HSE06+rVV10": 1.58, "rev-vdW-DF2": 0.83, "RPBE": 1.15}, {"member": "monolayer 1H-MoS₂", "r²SCAN+rVV10": 2.79, "HSE06+rVV10": 3.0, "rev-vdW-DF2": 2.54, "RPBE": 2.87}, {"member": "monolayer 1H-MoTe₂", "note": "A trap lies on the path, out of which the atom has to climb about 1.3 eV in r²SCAN+rVV10, more than the barrier from above. On the way from below the atom meets a trap, out of which it has to climb about 0.8 eV in r²SCAN+rVV10, more than the barrier from that side. A negative barrier means that those single points put the top's structure under the landing's, so that they show no barrier at that structure. In r²SCAN+rVV10 the cell's moment is 4 μB at the upper landing and 2 at the top, so the barrier assumes that the spin changes freely on the way.", "r²SCAN+rVV10": 0.78, "HSE06+rVV10": 1.25, "RPBE": 0.41}, {"member": "monolayer 1H-TaS₂", "note": "In rev-vdW-DF2 the cell's moment is 5 μB at the upper landing and 1 at the top, so the barrier assumes that the spin changes freely on the way. The path crosses the sheet about 3.8 Å from the defect's middle, and so beside the opening.", "rev-vdW-DF2": 2.13, "r²SCAN+rVV10": 2.69, "RPBE": 2.4}, {"member": "monolayer 1H-WSe₂", "note": "In r²SCAN+rVV10 the cell's moment is 4 μB at the upper landing and 2 at the top, so the barrier assumes that the spin changes freely on the way.", "r²SCAN+rVV10": 1.4, "HSE06+rVV10": 1.82, "rev-vdW-DF2": 0.98, "RPBE": 1.33}, {"member": "monolayer 1H-WS₂", "note": "In r²SCAN+rVV10 the cell's moment is 4 μB at the upper landing and 2 at the top, so the barrier assumes that the spin changes freely on the way. The path crosses the sheet about 3.6 Å from the defect's middle, and so beside the opening.", "r²SCAN+rVV10": 2.38, "HSE06+rVV10": 2.75, "rev-vdW-DF2": 1.94, "RPBE": 2.41}]}, {"quantity": "the atom's binding energy in the deepest minimum that was found at the opening with the sheet's atoms in their places, from the free atom (positive where it binds), in eV", "methods_and_checks": ["Plane-wave PAW DFT in our DFT code, on a neutral, free-standing sheet. r²SCAN+rVV10 (in TaS₂ and NbS₂, rev-vdW-DF2) relaxed the minima and paths, which the learned potential PET-MAD-S 1.6 proposed, and the other functionals are single points at its structures. The barriers are unchecked, as we found no measured one for a metal's passage through a known opening. Against related measurements, mostly on supported sheets or bulk crystals, r²SCAN+rVV10 missed two of our marks. Taking a top under the free atom's energy plus 0.3 eV as passable, it gave 4 of 5 reported outcomes (3 of them inferred with DFT's help), but not the only one that was blocked, Au at bilayer silica. For K on graphene it gave a binding 46% (0.46 eV) stronger, and a height just over 7% lower, than those on graphite, against marks of 25% and 7%. It met our marks on 6 bond lengths in graphene's holes (1.2% off on average; 4 are EXAFS fits of N-doped carbon powders) and on adatoms' sites and magnetism (5 of 6 right, but not Co's site). The search can miss a lower path or minimum. A second one, with other random starts and twice the effort, moved 5 of 58 random cases' barriers by over 0.1 eV: one down by 0.4 eV (53%), and four up by 8 to 14%. Another learned potential led DFT to a barrier over 0.1 eV lower in 2 of 27 (by 4 to 5%), and to such a deeper minimum in 1 of 28 (by 7% of its binding). Cells about twice as large moved 10 barriers by 0.05 eV on average (1.5% of their mean, but 45% of the smallest), and their binding energies by up to 7%, though the cases that depend most on the k-mesh weren't among them. In 4 cases VASP, on the same structures, differed by up to 0.02 eV in the barrier (at most 8%) and up to 0.13 eV in the binding energy (29% of that one)."], "members": [{"member": "monolayer 1H-MoSe₂", "r²SCAN+rVV10": 1.95, "HSE06+rVV10": 1.37, "rev-vdW-DF2": 1.83, "RPBE": 1.16}, {"member": "monolayer 1H-MoS₂", "r²SCAN+rVV10": 2.1, "HSE06+rVV10": 1.06, "rev-vdW-DF2": 2.32, "RPBE": 1.61}, {"member": "monolayer 1H-MoTe₂", "r²SCAN+rVV10": 2.71, "HSE06+rVV10": 2.03, "rev-vdW-DF2": 2.91, "RPBE": 2.05}, {"member": "monolayer 1H-TaS₂", "note": "The path crosses the sheet about 3.8 Å from the defect's middle, and so beside the opening.", "rev-vdW-DF2": 4.57, "r²SCAN+rVV10": 3.67, "RPBE": 3.6}, {"member": "monolayer 1H-WSe₂", "r²SCAN+rVV10": 1.59, "HSE06+rVV10": 1.01, "rev-vdW-DF2": 1.47, "RPBE": 0.81}, {"member": "monolayer 1H-WS₂", "note": "The path crosses the sheet about 3.6 Å from the defect's middle, and so beside the opening.", "r²SCAN+rVV10": 1.67, "HSE06+rVV10": 0.64, "rev-vdW-DF2": 1.96, "RPBE": 1.24}], "agreement": {"margin": 0.1, "all methods": {"on_each_member's_sign": {"agree": 6, "disagree": 0}, "on_each_pair's_order": {"agree": 11, "disagree": 3, "too_close_to_tell": 1}}, "rev-vdW-DF2 against r²SCAN+rVV10": {"on_each_member's_sign": {"agree": 6, "disagree": 0}, "on_each_pair's_order": {"agree": 13, "disagree": 1, "too_close_to_tell": 1}, "mean_difference": 0.228, "mean_absolute_difference_as_percent_of_the_mean_size": 13.5, "mean_absolute_difference_in_changes_between_members_as_percent_of_their_mean_size": 46.5}, "RPBE against r²SCAN+rVV10": {"on_each_member's_sign": {"agree": 6, "disagree": 0}, "on_each_pair's_order": {"agree": 13, "disagree": 0, "too_close_to_tell": 2}, "mean_difference": -0.537, "mean_absolute_difference_as_percent_of_the_mean_size": 23.5, "mean_absolute_difference_in_changes_between_members_as_percent_of_their_mean_size": 35.3}, "HSE06+rVV10 against r²SCAN+rVV10": {"on_each_member's_sign": {"agree": 5, "disagree": 0}, "on_each_pair's_order": {"agree": 7, "disagree": 1, "too_close_to_tell": 2}, "mean_difference": -0.782, "mean_absolute_difference_as_percent_of_the_mean_size": 39.0, "mean_absolute_difference_in_changes_between_members_as_percent_of_their_mean_size": 51.3}}}]}